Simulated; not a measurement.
{"title": "First ligand exchange, on β-Si₃N₄(0001) with 6.0 NH₂ and 6.0 NH per nm²: MnCp₂ binds at N–H and loses Cp as CpH", "sort": "first ligand exchange", "process": "Steps of this sort occur in a precursor's half-cycle of atomic layer deposition. These molecules and this surface are one of many combinations that were calculated for comparison, and need not be a working process.", "equation": "N–H* + MnCp₂ → N–Mn(C₅H₅)* + CpH", "notation": "A star marks what is bound to the surface. Cp is cyclopentadienyl.", "surface": "β-Si₃N₄(0001) with 6.0 NH₂ and 6.0 NH per nm²", "molecules": ["MnCp₂, bis(cyclopentadienyl)manganese", "CpH, cyclopentadiene"], "series": [{"series": "on several surfaces: MnCp₂ binds at X–H and loses Cp as CpH", "what_changes": "the surface", "here": "β-Si₃N₄(0001) with 6.0 NH₂ and 6.0 NH per nm²"}, {"series": "on β-Si₃N₄(0001) with 6.0 NH₂ and 6.0 NH per nm²: M(C₅H₅)₂ binds at N–H and loses Cp as CpH", "what_changes": "the central atom M", "here": "Mn"}, {"series": "on β-Si₃N₄(0001) with 6.0 NH₂ and 6.0 NH per nm²: MnL₂ binds at N–H and loses L as HL", "what_changes": "the ligand L", "here": "Cp"}], "method": {"slab": "The slab was cut from the bulk crystal, with five atomic planes. Its lowest layers are held at the bulk's places, and their cut bonds are capped with H. Its top was annealed with the learned potential PET-MAD-S 1.6, and r²SCAN+rVV10 then chose among several forms. The cell has r²SCAN+rVV10's own lattice constants. The crystal's own narrow channels run straight through the slab, to its held back. For this record DFT relaxed all but the 60 held atoms of the slab's 159 (Si₄₅N₆₉H₄₅), in a periodic cell of 13.16 by 13.16 Å at 120° (1.50 nm²) that is 27.5 Å high.", "dft": "Plane-wave PAW DFT in our DFT code, with a cutoff of 510 eV (around which the plane waves fade out), the Γ point alone, Gaussian smearing of 0.01 eV and a dipole correction. Each gas is one molecule in a box, at the same cutoff. Structures were converged on r²SCAN+rVV10's own forces, to 0.03 eV/Å unless a doubt says otherwise, by our optimiser, in which a learned potential only chooses the next point. Each energy is then a single point with a search for lower electronic states, magnetic ones included. The values in HSE06-D3(BJ), rev-vdW-DF2, RPBE and ωB97M-V are such single points on r²SCAN+rVV10's structures, and not those methods' own minima or saddles. RPBE has no dispersion term, so can put a state that dispersion binds, as it does a large adsorbed molecule, far too high.", "search": "Paths were searched with the potential PET-MAD (PET-MAD-S 1.6, learned from r²SCAN without spin), with D3(BJ) added. From 18 choices of reacting atoms it relaxed 221 poses with the bonds half made, tried to climb from 32 of them to saddles, and drove the bonds from 20 other starts, and found 42 paths, repeats included. The choices were of these sorts: at an NH₂ bonded to one Si, with that group's own hydrogen; at an NH bonded to two Si, with that group's own hydrogen; at an NH₂ bonded to one Si, with the proton of a neighbour, an NH bonded to two Si; at an NH bonded to two Si, with the proton of a neighbour, an NH₂ bonded to one Si; at an NH bonded to two Si, with that group's own hydrogen, from a start that also touches an NH₂ bonded to one Si; at an NH₂ bonded to one Si, with that group's own hydrogen, from a start that also touches an NH bonded to two Si; at an NH₂ bonded to one Si, with that group's own hydrogen, from a start that also touches an NH₂ bonded to one Si. A second learned potential made 183 further searches for saddles and relaxed 200 poses of the adsorbed gas. The path that is given began as the second potential's proposal. 10 of the lowest paths were then tried in DFT. The record gives one that runs downhill from the gas if there is one, and otherwise the lowest, preferring those without side reactions. Each saddle has a negative curvature in DFT, and was followed down on both sides. A lower path, or another reaction altogether, may exist. Any barrier between the gas and the path's start wasn't searched for in DFT.", "zero_point_terms": "They are harmonic, from the vibrations of 15 atoms at and around the reacting bonds, with all the others held. Each is for r²SCAN+rVV10's own states, and needn't suit a method whose value is between others. None is given for a value whose free molecule isn't wholly among those atoms.", "warnings": "The optimiser's points go through the program's interface for dynamics, which can warn of a trajectory's energy whenever the search jumps to an unrelated structure. A real change of electronic state at a given structure shows against its single point, and is then listed as a doubt."}, "known_errors": ["This sort of step missed our check against measurements. Against 4 measured apparent activation energies, of silanes with silica's OH and of water with Al–CH₃, with zero-point terms added, r²SCAN+rVV10 was off by 0.27 eV on average (31% of their mean size), and too low in 2. On the same structures the error was 0.26 eV (30%) in HSE06-D3(BJ), 0.28 eV (33%) in rev-vdW-DF2, 0.48 eV (56%) in RPBE. Of 5 differences over 0.3 eV between those cases, r²SCAN+rVV10 had the right sign in 3, and was off by 0.45 eV (55%) on average. One reference was measured in supercritical CO₂, and one is our slope through two measured rates. No barrier of a metal precursor, or on a nitride, was checked. As a rough test of energies, one molecule's ligand exchanges in r²SCAN+rVV10 released this share of a whole cycle's measured heat, which includes the film's condensation: 72% for Al₂O₃.", "In 97 random steps of this kind, searched with one potential, a second search with twice the tries found a path more than 0.1 eV lower, or one with no barrier, in 16, where barriers averaged 0.9 eV. Three slower ones hadn't ended, and neither search can find a mechanism that wasn't among its routes.", "On our structures, mostly of non-metals, VASP's single points repeated 133 of r²SCAN+rVV10's barriers to 0.008 eV on average (1% of their mean size), and 159 reaction energies to 0.012 eV (1%). A finer k-mesh moved such values by under 0.01 eV on average (under 1%), and by 0.17 eV at most.", "Energies are electronic ones, extrapolated to no smearing, with no zero-point, thermal or entropy terms and no spin–orbit coupling. They hold for this slab and coverage, and the slab's size wasn't varied for this case."], "reacting_bonds": {"site_and_mechanism": "at an NH₂ bonded to one Si, with that group's own hydrogen", "bonds_to_form": ["H137–C161", "Mn160–N134"], "bonds_to_break": ["N134–H137"], "bonds_free_to_break_or_stay": ["Mn160–C161", "Mn160–C162", "Mn160–C163", "Mn160–C164", "Mn160–C165"]}, "outcome": "One saddle was found on the path.", "values": [{"quantity": "barrier", "definition": "The energy of the saddle less that of the path's start.", "eV": {"r²SCAN+rVV10": 1.27, "HSE06-D3(BJ)": 1.33, "rev-vdW-DF2": 1.18, "RPBE": 1.23, "ωB97M-V": 1.45}, "agreement": "The slab's 4 methods with dispersion span 0.27 eV, or 21% of r²SCAN+rVV10's value.", "zero_point_term_to_add_eV": {"r²SCAN+rVV10": -0.14}}, {"quantity": "saddle's energy from the gas", "definition": "The energy of the saddle less that of the reactants apart. It's negative where the saddle lies below the gas's level.", "eV": {"r²SCAN+rVV10": 0.42, "HSE06-D3(BJ)": 0.29, "rev-vdW-DF2": 0.5, "RPBE": 1.75, "ωB97M-V": 0.58}, "agreement": "The slab's 4 methods with dispersion agree on the sign, and span 0.29 eV, or 69% of r²SCAN+rVV10's value. RPBE, without dispersion, has the same sign as r²SCAN+rVV10."}, {"quantity": "reverse barrier", "definition": "The energy of the saddle less that of the path's end.", "eV": {"r²SCAN+rVV10": 0.32, "HSE06-D3(BJ)": 0.33, "rev-vdW-DF2": 0.34, "RPBE": 0.45, "ωB97M-V": 0.5}, "agreement": "The slab's 4 methods with dispersion span 0.18 eV, or 56% of r²SCAN+rVV10's value.", "zero_point_term_to_add_eV": {"r²SCAN+rVV10": -0.11}}, {"quantity": "largest rise", "definition": "Each method's own largest rise from one state to a later one, between the reactants and the products, among the states that it calculated. In r²SCAN+rVV10 it's from the path's start to the saddle.", "eV": {"r²SCAN+rVV10": 1.27, "HSE06-D3(BJ)": 1.33, "rev-vdW-DF2": 1.18, "RPBE": 1.75, "ωB97M-V": 1.45}, "agreement": "The slab's 4 methods with dispersion span 0.27 eV, or 21% of r²SCAN+rVV10's value.", "zero_point_term_to_add_eV": {"r²SCAN+rVV10": -0.14}}, {"quantity": "adsorption energy", "definition": "The energy of the path's start less that of the reactants apart. It's negative where the gas binds. The value includes a change in the gas, in which Mn160–C161 and Mn160–C165 parted. Only places near the reacting sites were searched.", "eV": {"r²SCAN+rVV10": -0.86, "HSE06-D3(BJ)": -1.04, "rev-vdW-DF2": -0.68, "RPBE": 0.52, "ωB97M-V": -0.87}, "agreement": "The slab's 4 methods with dispersion agree on the sign, and span 0.36 eV, or 42% of r²SCAN+rVV10's value. RPBE, without dispersion, has the opposite sign to r²SCAN+rVV10."}, {"quantity": "reaction energy", "definition": "The energy of the products apart less that of the reactants apart. It's negative where the step releases energy. The surface after was relaxed from this path's end, and may not be in its lowest form.", "eV": {"r²SCAN+rVV10": 0.3, "HSE06-D3(BJ)": 0.15, "rev-vdW-DF2": 0.24, "RPBE": 0.51, "ωB97M-V": 0.32}, "agreement": "The slab's 4 methods with dispersion agree on the sign, and span 0.17 eV, or 57% of r²SCAN+rVV10's value. RPBE, without dispersion, has the same sign as r²SCAN+rVV10."}, {"quantity": "reaction energy to the lowest product found", "definition": "The same equation's energy, to the lowest product of a separate search over sites and conformers, which a learned potential proposed and DFT relaxed. No path to that product was calculated. This case's series take this value. Its route or site, before it relaxed: at an NH bonded to two Si, with the proton of a neighbour, an NH₂ bonded to one Si. In it N97 is bonded to Si86, Si70 and Mn160; H130 is bonded to N152; N152 is bonded to H130, H158, Si92 and Mn160; Mn160 is bonded to N97, N152, C171 and C172.", "eV": {"r²SCAN+rVV10": -0.24, "HSE06-D3(BJ)": -0.52, "rev-vdW-DF2": -0.18, "RPBE": 0.4, "ωB97M-V": -0.27}, "agreement": "The slab's 4 methods with dispersion agree on the sign, and span 0.34 eV, or 142% of r²SCAN+rVV10's value. RPBE, without dispersion, has the opposite sign to r²SCAN+rVV10."}, {"quantity": "reaction energy before anything leaves", "definition": "The energy of the path's end less that of the reactants apart.", "eV": {"r²SCAN+rVV10": 0.1, "HSE06-D3(BJ)": -0.04, "rev-vdW-DF2": 0.16, "RPBE": 1.3, "ωB97M-V": 0.08}, "agreement": "The slab's 4 methods with dispersion disagree on the sign, and span 0.20 eV. RPBE, without dispersion, has the same sign as r²SCAN+rVV10."}, {"quantity": "desorption energy of what leaves", "definition": "The energy of the products apart less that of the path's end. It includes the surface's relaxation afterwards, and no barrier to it was searched for.", "eV": {"r²SCAN+rVV10": 0.21, "HSE06-D3(BJ)": 0.19, "rev-vdW-DF2": 0.08, "RPBE": -0.79, "ωB97M-V": 0.24}, "agreement": "The slab's 4 methods with dispersion agree on the sign, and span 0.16 eV, or 76% of r²SCAN+rVV10's value. RPBE, without dispersion, has the opposite sign to r²SCAN+rVV10.", "zero_point_term_to_add_eV": {"r²SCAN+rVV10": -0.03}}], "rate_constants": {"about": "log₁₀ of rates in s⁻¹ over one saddle at one site, by harmonic transition-state theory. Each takes its method's energies, and r²SCAN+rVV10's quantum vibrations of the atoms that the zero-point terms cover, with those under 50 cm⁻¹ raised to that. The spread is that of the methods with dispersion. It isn't the whole error, since tunnelling, other paths, anharmonic motion and the other atoms' entropy are left out. None is given where a barrier is too low for the theory, or from a molecule that the method binds by under 3kT. They haven't been checked against measurements, and aren't rates of growth or etching.", "tables": [{"of": "From the path's start over the saddle. The molecule can desorb instead, so this doesn't rank gases by how readily they react.", "rates": [{"celsius": 100, "log10_per_second": {"r²SCAN+rVV10": -2.8, "HSE06-D3(BJ)": -3.6, "rev-vdW-DF2": -1.5, "RPBE": null, "ωB97M-V": -5.2}, "spread_in_decades": 3.7}, {"celsius": 200, "log10_per_second": {"r²SCAN+rVV10": 0.5, "HSE06-D3(BJ)": -0.1, "rev-vdW-DF2": 1.5, "RPBE": null, "ωB97M-V": -1.4}, "spread_in_decades": 2.9}, {"celsius": 300, "log10_per_second": {"r²SCAN+rVV10": 2.7, "HSE06-D3(BJ)": 2.1, "rev-vdW-DF2": 3.5, "RPBE": null, "ωB97M-V": 1.1}, "spread_in_decades": 2.4}, {"celsius": 400, "log10_per_second": {"r²SCAN+rVV10": 4.2, "HSE06-D3(BJ)": 3.7, "rev-vdW-DF2": 4.9, "RPBE": null, "ωB97M-V": 2.8}, "spread_in_decades": 2.1}]}, {"of": "Backwards from the path's end over the saddle. The molecule can desorb instead, so this doesn't rank gases by how readily they react.", "rates": [{"celsius": 100, "log10_per_second": {"r²SCAN+rVV10": 9.3, "HSE06-D3(BJ)": 9.1, "rev-vdW-DF2": null, "RPBE": null, "ωB97M-V": 6.8}}, {"celsius": 200, "log10_per_second": {"r²SCAN+rVV10": 9.9, "HSE06-D3(BJ)": 9.7, "rev-vdW-DF2": null, "RPBE": null, "ωB97M-V": 7.9}}, {"celsius": 300, "log10_per_second": {"r²SCAN+rVV10": 10.3, "HSE06-D3(BJ)": 10.2, "rev-vdW-DF2": null, "RPBE": null, "ωB97M-V": 8.6}}, {"celsius": 400, "log10_per_second": {"r²SCAN+rVV10": null, "HSE06-D3(BJ)": null, "rev-vdW-DF2": null, "RPBE": null, "ωB97M-V": 9.2}}]}]}, "notes": ["HSE06-D3(BJ)'s values are less sure, since the program warned of the arriving gas (dispersion reference change)."], "states": {"about": "All of these are r²SCAN+rVV10's, unless a key names another method. An atom's number is its place in the cell, and a bonded neighbour is any atom within about 1.3 times the sum of the covalent radii, which at a saddle can be a mere contact. Energies count from the surface before the step, with any arriving gas far away. An imaginary wavenumber is from DFT's curvature along a direction that the optimiser's model gave, so its size is a lower limit. Stiff vibrations are the harmonic ones above 1300 cm⁻¹, of the atoms around the reacting bonds alone. Atoms' moments are Hirshfeld's. A slab's gap and edges are those of the whole thin slab at its k-points, surface states and underside included, so they aren't the material's own. Where a molecule has no bound empty level, its LUMO is a state of its box. The dipole is the whole cell's, and is positive where its positive end is on top.", "in_order": [{"state": "the surface before the step", "is": "a minimum", "lengths_Å": {"N134–H137": 1.01}, "stiff_vibrations_per_cm": [1536, 3524, 3625], "bonded_neighbours_Å": {"N134": "H140 1.01, H137 1.01, Si86 1.73", "H137": "N134 1.01"}, "bader_charges_e": {"N134": -1.57, "H137": 0.36}, "gap_eV": {"r²SCAN+rVV10": 3.73, "HSE06-D3(BJ)": 4.21}, "band_edges_from_the_vacuum_eV": {"r²SCAN+rVV10": {"highest_filled": -4.25, "lowest_empty": -0.52}, "HSE06-D3(BJ)": {"highest_filled": -4.84, "lowest_empty": -0.63}}, "dipole_e_Å": 0.76}, {"state": "the arriving gas", "is": "a molecule of MnC₁₀H₁₀", "lengths_Å": {"Mn160–C161": 2.31, "Mn160–C162": 2.3, "Mn160–C163": 2.39, "Mn160–C164": 2.45, "Mn160–C165": 2.41}, "bonded_neighbours_Å": {"Mn160": "10 C at 2.30 to 2.45", "C161": "H166 1.08, C165 1.42, C162 1.42, Mn160 2.31", "C162": "H167 1.08, C163 1.42, C161 1.42, Mn160 2.30", "C163": "H168 1.08, C164 1.41, C162 1.42, Mn160 2.39", "C164": "H169 1.08, C165 1.41, C163 1.41, Mn160 2.45", "C165": "H170 1.08, C164 1.41, C161 1.42, Mn160 2.41"}, "bader_charges_e": {"Mn160": 1.25, "C161": -0.17, "C162": -0.18, "C163": -0.15, "C164": -0.13, "C165": -0.14}, "moments_muB": {"molecule": 5.0, "Mn160": 4.43}, "homo_lumo_gap_eV": {"r²SCAN+rVV10": 1.85, "HSE06-D3(BJ)": 3.33}}, {"state": "the path's start", "is": "a minimum", "energy_eV": -0.86, "lengths_Å": {"H137–C161": 2.51, "Mn160–N134": 2.22, "N134–H137": 1.02, "Mn160–C161": 2.96, "Mn160–C162": 2.31, "Mn160–C163": 2.3, "Mn160–C164": 2.92, "Mn160–C165": 3.28}, "bonded_neighbours_Å": {"N134": "H137 1.02, H140 1.02, Si86 1.77, Mn160 2.22", "H137": "N134 1.02", "Mn160": "N134 2.22, C173 2.29, C163 2.30, C162 2.31, C174 2.38, C172 2.45", "C161": "H166 1.08, C165 1.41, C162 1.42", "C162": "H167 1.08, C161 1.42, C163 1.43, Mn160 2.31", "C163": "H168 1.08, C164 1.41, C162 1.43, Mn160 2.30", "C164": "H169 1.08, C165 1.40, C163 1.41", "C165": "H170 1.08, C164 1.40, C161 1.41"}, "bader_charges_e": {"N134": -1.6, "H137": 0.39, "Mn160": 1.27, "C161": -0.11, "C162": -0.21, "C163": -0.21, "C164": -0.09, "C165": -0.1, "sum over the atoms from the gas": -0.06}, "moments_muB": {"cell": 5.0, "Mn160": 4.47}, "gap_eV": {"r²SCAN+rVV10": 2.34, "HSE06-D3(BJ)": 3.7}, "dipole_e_Å": -0.03}, {"state": "the saddle", "is": "a saddle", "energy_eV": 0.42, "lengths_Å": {"H137–C161": 1.27, "Mn160–N134": 2.04, "N134–H137": 1.56, "Mn160–C161": 3.05, "Mn160–C162": 2.45, "Mn160–C163": 2.75, "Mn160–C164": 3.47, "Mn160–C165": 3.67}, "angles_deg": {"N134–H137–C161": 163, "Mn160–C161–H137": 49, "H137–N134–Mn160": 83, "C161–Mn160–N134": 63, "C162–Mn160–N134": 92, "C163–Mn160–N134": 100, "C164–Mn160–N134": 79, "C165–Mn160–N134": 62}, "imaginary_wavenumber_per_cm": 684, "bonded_neighbours_Å": {"N134": "H140 1.02, Si86 1.73, Mn160 2.04", "H137": "C161 1.27", "Mn160": "N134 2.04, C173 2.33, C174 2.35, C172 2.43, C162 2.45", "C161": "H166 1.08, H137 1.27, C165 1.45, C162 1.46", "C162": "H167 1.08, C163 1.39, C161 1.46, Mn160 2.45", "C163": "H168 1.08, C162 1.39, C164 1.43", "C164": "H169 1.08, C165 1.37, C163 1.43", "C165": "H170 1.08, C164 1.37, C161 1.45"}, "bader_charges_e": {"N134": -1.74, "H137": 0.29, "Mn160": 1.28, "C161": -0.16, "C162": -0.18, "C163": -0.1, "C164": -0.06, "C165": -0.04}, "moments_muB": {"cell": 5.0, "Mn160": 4.5}, "gap_eV": {"r²SCAN+rVV10": 2.09, "HSE06-D3(BJ)": 3.41}, "dipole_e_Å": 0.45}, {"state": "the path's end", "is": "a minimum", "energy_eV": 0.1, "lengths_Å": {"H137–C161": 1.09, "Mn160–N134": 1.95, "N134–H137": 2.77, "Mn160–C161": 3.27, "Mn160–C162": 2.65, "Mn160–C163": 2.97, "Mn160–C164": 3.61, "Mn160–C165": 3.76}, "bonded_neighbours_Å": {"N134": "H140 1.02, Si86 1.72, Mn160 1.95", "H137": "C161 1.09", "Mn160": "N134 1.95, C171 2.38, C172 2.39, C175 2.41, C173 2.45, C174 2.45", "C161": "H137 1.09, H166 1.10, C165 1.49, C162 1.49", "C162": "H167 1.08, C163 1.36, C161 1.49", "C163": "H168 1.08, C162 1.36, C164 1.45", "C164": "H169 1.08, C165 1.35, C163 1.45", "C165": "H170 1.08, C164 1.35, C161 1.49"}, "bader_charges_e": {"N134": -1.79, "H137": 0.06, "Mn160": 1.26, "C161": 0.01, "C162": -0.14, "C163": -0.06, "C164": -0.04, "C165": -0.03}, "moments_muB": {"cell": 5.0, "Mn160": 4.48}, "gap_eV": {"r²SCAN+rVV10": 1.85, "HSE06-D3(BJ)": 2.94}, "dipole_e_Å": 0.76}, {"state": "the surface after the step", "is": "a minimum", "lengths_Å": {"Mn160–N134": 1.9}, "stiff_vibrations_per_cm": [3541], "bonded_neighbours_Å": {"N134": "H140 1.01, Si86 1.70, Mn160 1.90", "Mn160": "N134 1.90, C171 2.31, C172 2.34, C175 2.36, C173 2.42, C174 2.43"}, "bader_charges_e": {"N134": -1.79, "Mn160": 1.25}, "moments_muB": {"cell": 5.0, "Mn160": 4.5}, "gap_eV": {"r²SCAN+rVV10": 2.37, "HSE06-D3(BJ)": 3.74}, "band_edges_from_the_vacuum_eV": {"r²SCAN+rVV10": {"highest_filled": -4.33, "lowest_empty": -1.96}, "HSE06-D3(BJ)": {"highest_filled": -5.01, "lowest_empty": -1.27}}, "dipole_e_Å": 0.61}, {"state": "the leaving gas", "is": "a molecule of C₅H₆", "lengths_Å": {"H137–C161": 1.1}, "bonded_neighbours_Å": {"H137": "C161 1.10", "C161": "H137 1.10, H166 1.10, C165 1.50, C162 1.50", "C162": "H167 1.08, C163 1.35, C161 1.50", "C163": "H168 1.08, C162 1.35, C164 1.46", "C164": "H169 1.08, C165 1.35, C163 1.46", "C165": "H170 1.08, C164 1.35, C161 1.50"}, "bader_charges_e": {"H137": 0.03, "C161": 0.02, "C162": -0.05, "C163": -0.04, "C164": -0.04, "C165": -0.05}, "homo_lumo_gap_eV": {"r²SCAN+rVV10": 4.15, "HSE06-D3(BJ)": 5.0}}]}, "structures": {"about": "Positions in Å of the reacting groups and the atoms that hold them, with the vacuum along +z. The slab is periodic in its plane, so two bonded atoms may be printed a cell apart. The minima and saddles are r²SCAN+rVV10's.", "the path's start": "Si86 1.51 9.83 13.02; N134 1.80 8.93 14.52; H137 2.80 8.79 14.72; H140 1.47 7.98 14.35; Mn160 1.34 9.43 16.63; C161 4.29 9.29 16.67; C162 3.37 9.43 17.74; C163 2.74 8.15 17.93; C164 3.29 7.27 16.97; C165 4.24 7.96 16.21; H166 4.93 10.08 16.30; H167 3.30 10.27 18.41; H168 2.12 7.88 18.76; H169 3.01 6.23 16.85; H170 4.81 7.55 15.39; C171 0.32 10.58 18.80; C172 0.08 11.29 17.60; C173 -0.69 10.47 16.74; C174 -0.89 9.23 17.41; C175 -0.28 9.32 18.68; H176 0.90 10.94 19.64; H177 0.37 12.32 17.41; H178 -1.13 10.77 15.80; H179 -1.47 8.39 17.05; H180 -0.25 8.53 19.42", "the saddle": "Si86 1.50 9.80 13.09; N134 1.86 9.01 14.59; H137 3.21 9.19 15.35; H140 1.79 8.00 14.44; Mn160 1.06 9.48 16.40; C161 4.09 9.24 16.27; C162 3.28 9.57 17.44; C163 2.95 8.38 18.06; C164 3.58 7.30 17.37; C165 4.33 7.81 16.34; H166 4.84 9.95 15.91; H167 3.09 10.57 17.80; H168 2.34 8.28 18.95; H169 3.46 6.25 17.62; H170 4.86 7.24 15.60; C171 0.34 10.48 18.63; C172 -0.11 11.27 17.55; C173 -1.01 10.49 16.77; C174 -1.07 9.20 17.36; C175 -0.24 9.20 18.51; H176 1.04 10.78 19.40; H177 0.12 12.31 17.40; H178 -1.55 10.83 15.90; H179 -1.67 8.37 17.03; H180 -0.09 8.36 19.17", "the path's end": "Si86 1.51 9.79 13.10; N134 1.94 9.00 14.56; H137 4.39 9.64 15.69; H140 1.85 7.99 14.45; Mn160 1.43 9.55 16.37; C161 4.67 9.17 16.64; C162 3.69 9.43 17.74; C163 3.30 8.24 18.26; C164 3.89 7.16 17.49; C165 4.68 7.68 16.53; H166 5.65 9.57 16.90; H167 3.52 10.41 18.17; H168 2.65 8.11 19.11; H169 3.71 6.11 17.67; H170 5.22 7.15 15.77; C171 0.67 10.32 18.49; C172 0.12 11.19 17.51; C173 -0.82 10.44 16.74; C174 -0.81 9.12 17.24; C175 0.10 9.04 18.31; H176 1.38 10.60 19.25; H177 0.32 12.24 17.42; H178 -1.40 10.82 15.92; H179 -1.39 8.29 16.86; H180 0.30 8.16 18.90"}, "run_times": ["search for the step's paths with the learned potential PET-MAD and D3(BJ) (180 atoms): 13,586 s on 16 vCPUs (AMD EPYC).", "first guesses at the step's saddles with the learned potential PET-MAD and D3(BJ) (180 atoms): 1,038 s on 16 vCPUs (AMD EPYC).", "searches for saddles and their ends with a learned potential, and not DFT, 3 runs (180 atoms): 61 to 347 s each on one shared H100.", "turning groups about their bonds, with no energies: 3 s on 4 vCPUs (AMD EPYC).", "relaxations with a learned potential, and not DFT, 2 runs (169 to 180 atoms): 29 to 47 s each on one shared H100.", "checks of the proposed structures with the learned potential PET-MAD and D3(BJ), 2 runs (180 atoms): 101 to 1,657 s each on 8 vCPUs (AMD EPYC, Intel Xeon).", "r²SCAN+rVV10 relaxation in our DFT code, with the learned potential PET-MAD choosing the steps, 12 runs (159 to 180 atoms): 34 to 1,883 s each on 16 vCPUs (AMD EPYC, Intel Xeon).", "r²SCAN+rVV10 single point in our DFT code, with a search for lower electronic states, 15 runs (159 to 180 atoms): 48 to 686 s each on 16 vCPUs (AMD EPYC, AMD EPYC 9755, Intel Xeon, Intel Xeon 6975P-C).", "r²SCAN+rVV10 relaxation of a molecule in our DFT code, with the learned potential PET-MAD choosing the steps (21 atoms): 208 s on 16 vCPUs (AMD EPYC).", "r²SCAN+rVV10 single point of a molecule in our DFT code, with a search for lower electronic states (21 atoms): 80 s on 16 vCPUs (Intel Xeon).", "r²SCAN+rVV10 search for saddles and their ends in our DFT code, with the learned potential PET-MAD choosing the steps (180 atoms): 7,041 s on 16 vCPUs (AMD EPYC).", "search for the lowest product with the learned potential PET-MAD and D3(BJ) (180 atoms): 865 s on 16 vCPUs (AMD EPYC).", "r²SCAN+rVV10 relaxation of a molecule in our DFT code, with the learned potential PET-MAD choosing the steps, 2 runs (11 atoms): 30 to 39 s each on 8 vCPUs (AMD EPYC, Intel Xeon).", "r²SCAN+rVV10 single point of a molecule in our DFT code, with a search for lower electronic states, 2 runs (11 atoms): 42 to 77 s each on 8 vCPUs (AMD EPYC, AMD EPYC 9755).", "rev-vdW-DF2 single point in our DFT code, with a search for lower electronic states, 2 runs (159 to 169 atoms): 31 to 61 s each on 16 vCPUs (AMD EPYC).", "RPBE single point in our DFT code, with a search for lower electronic states, 2 runs (159 to 169 atoms): 21 to 65 s each on 16 vCPUs (AMD EPYC, Intel Xeon).", "HSE06-D3(BJ) single point in our DFT code, with a search for lower electronic states (169 atoms): 17 s on one H100.", "ωB97M-V single point in our DFT code, with a search for lower electronic states (169 atoms): 42 s on one H100.", "rev-vdW-DF2 single point of a molecule in our DFT code, with a search for lower electronic states (21 atoms): 36 s on 16 vCPUs (AMD EPYC).", "RPBE single point of a molecule in our DFT code, with a search for lower electronic states (21 atoms): 18 s on 16 vCPUs (AMD EPYC).", "HSE06-D3(BJ) single point of a molecule in our DFT code, with a search for lower electronic states (21 atoms): 18 s on one H100.", "ωB97M-V single point of a molecule in our DFT code, with a search for lower electronic states (21 atoms): 19 s on one H100.", "rev-vdW-DF2 single point of a molecule in our DFT code, with a search for lower electronic states (11 atoms): 29 s on 8 vCPUs (AMD EPYC 9755).", "RPBE single point of a molecule in our DFT code, with a search for lower electronic states (11 atoms): 12 s on 8 vCPUs (AMD EPYC 9755).", "HSE06-D3(BJ) single point of a molecule in our DFT code, with a search for lower electronic states (11 atoms): 24 s on 8 vCPUs (AMD EPYC 9755).", "ωB97M-V single point of a molecule in our DFT code, with a search for lower electronic states (11 atoms): 85 s on 8 vCPUs (AMD EPYC 9755).", "HSE06-D3(BJ) single point in our DFT code, with a search for lower electronic states (159 atoms): 18 s on one H200.", "ωB97M-V single point in our DFT code, with a search for lower electronic states (159 atoms): 23 s on one H200.", "rev-vdW-DF2 single points on 4 structures in our DFT code, with a search for lower electronic states (180 atoms): 637 s on 16 vCPUs (Intel Xeon).", "RPBE single points on 4 structures in our DFT code, with a search for lower electronic states (180 atoms): 239 s on 16 vCPUs (AMD EPYC).", "HSE06-D3(BJ) single points on 4 structures in our DFT code, with a search for lower electronic states (180 atoms): 68 s on one H100.", "ωB97M-V single points on 4 structures in our DFT code, with a search for lower electronic states (180 atoms): 188 s on one H100.", "r²SCAN+rVV10 force constants by finite differences in our DFT code, 6 runs (21 to 180 atoms): 237 to 2,850 s each on 16 vCPUs (AMD EPYC, Intel Xeon).", "r²SCAN+rVV10 force constants by finite differences in our DFT code (11 atoms): 285 s on 8 vCPUs (AMD EPYC 9755)."]}